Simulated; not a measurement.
{"title": "Electromigration barriers: the Sc adatom on Al3Sc(110)", "crystal": {"formula": "Al3Sc", "structure": "L12", "space group": "Pm-3m (221)", "r²SCAN conventional cell's edges in Å, and its angles": [4.087, 4.087, 4.087, 90.0, 90.0, 90.0]}, "face": "An ideal cut, bare and relaxed, with no search for a reconstruction or segregation. It has Al outermost. Of this plane's 2 ideal cuts it's the lowest in r²SCAN, at the exact composition. Those cuts are all between whole layers. A face with only part of its top layer wasn't among them, and can be lower.", "method": "Plane-wave PAW DFT, in a periodic slab of 84 atoms, 8.7 Å thick, with its lowest layers held, about 15 Å of vacuum and a dipole correction, at the perfect crystal's lattice at 0 K, with no spin–orbit coupling or zero-point energy. The learned potential PET-MAD proposed the starting structures, and gives none of the values. Structures and vibrations are r²SCAN's, without spin, with 0.25 eV of Gaussian smearing and k-points about 0.26 Å⁻¹ apart. Energies are single points on an interpolated mesh that is twice as fine, extrapolated from 0.15 eV of smearing to none, each with a search for lower electronic and magnetic states at 0.27 Å⁻¹. PBEsol and RPBE take those structures, scaled to their own volumes of the crystal. The smooth cutoff's middle is 360 eV in r²SCAN and 360 eV in the others. The vibrations of form 2, the saddle of hop 1, the saddle of hop 2 and the saddle of hop 5 were run separately, in 13 minutes on an H100, and aren't among its listed runs.", "lab_check": "This method missed its lab check. The main method differed from 11 measured barriers of a metal's own adatom, on faces of Al, Cu, Ir, Rh and W, by 22% on average (9 too high), and gave no value for 1 more. Our limit for passing is 20%. Vacancies, formation energies and compounds' faces are unchecked.", "our_tests": "In r²SCAN, on pure metals, larger slabs moved 47 defects' easiest barriers on average by 5% of their mean size (0.29 eV at most, and 8 by over 10%), their formation energies by 10% (0.22 eV, and 22), and 39 activation energies by 4% (0.28 eV, and 7). Denser k-points moved barriers and activation energies by under 1% on average, and δD's prefactor by up to twofold. Compounds' faces weren't tested so. A search can miss a lower form or route. ", "about": "As this defect travels it carries 1 Sc atom with it. A migration barrier is the highest saddle of the lowest route found on which the defect advances without end, over the lowest form that has the same atoms, which needn't lie on that route. How much it carries depends on its number too, so the activation energy adds its formation energy, with atoms taken from or given to the bulk. That is an effective energy at 300 °C, with the chemical potentials that the bulk's single defects set at the exact composition. δD is its number per area in equilibrium, with its vibrations' entropy, times its diffusion coefficient and an atom's volume, on a terrace with no steps or thermal expansion. Neither δD nor the activation energy is given where it forms for under 0.15 eV in this slab, since a face with so cheap a defect wouldn't stay as it was cut. Rates are from classical harmonic transition-state theory, with the forms in equilibrium with each other, and are poor for barriers under about 0.15 eV. All methods use r²SCAN's vibrations of all the free atoms, in which any mode under 1.0 THz counts as that, but for a saddle's unstable one. Diffusion is that of a walk on the listed hops. A hop with no prefactor of its own takes that of r²SCAN's limiting one, and a form with no vibrations of its own takes the entropy of r²SCAN's lowest. The walk's count of parallel paths can be threefold off. The temperatures stand for a working chip, an accelerated test and the hottest step in making its wiring, at zero pressure. The current's force isn't calculated here. Lengths are in Å, volumes in Å³, charges in e and moments in μB. Bader charges are rough, and are left out where the program found their basins unstable. In r²SCAN the Sc adatom on (110) rests at 0 K as Sc on Al's site and Al adatom, which is 0.00 eV lower, and its barrier counts from there.", "search": {"about": "The potential tried the extra atom's hops, alone and in exchange with a neighbour. The defect could have at most two further misplaced atoms or empty sites, within about 5 Å, and no deeper than 1.6 Å. It sought no saddle over 7 eV. r²SCAN screened the likely hops by single points, and refined the lowest routes by climbing-image elastic bands.", "on the potential": {"forms": 7, "elastic bands": 44}, "in r²SCAN": {"single points": 17, "relaxations": 4, "elastic bands": 5}}, "supercell": [[12.2599, 0.0, 0.0], [0.0, 11.5588, 0.0], [0.0, 0.0, 24.0]], "top layers of the clean face, in r²SCAN": {"Al": {"mean Bader charge": -0.25}, "Sc": {"mean Bader charge": 1.28}}, "forms, with energies over each method's lowest": [{"form": 1, "energy, eV": {"r²SCAN": 0.0, "PBEsol": 0.04, "RPBE": 0.01}, "in r²SCAN": {"parts": [{"part": "Sc on Al's site", "site's depth under the top": 0.0, "neighbours": {"Al": "1 at 2.89, 1 at 2.93, 1 at 2.97, 1 at 3.02, 1 at 3.12, 1 at 3.23", "Sc": "1 at 3.17, 1 at 3.19"}}, {"part": "Al adatom", "height over the top": 1.25, "straight beneath": "Al, 2.7 down", "neighbours": {"Al": "1 at 2.60, 2 at 2.69, 1 at 2.78", "Sc": "1 at 2.89"}}], "the parts' distances from each other, from an antisite's lattice site": [3.03], "structure": {"elements, in order": "Al30Sc6Al36Sc13", "positions": [[2.0433, 1.4448, 6.5], [2.0433, 4.3345, 6.5], [0.0, 2.8897, 7.9448], [2.0433, 4.3345, 9.3897], [2.0433, 1.4448, 9.3897], [2.0433, 7.2242, 6.5], [2.0433, 10.1139, 6.5], [0.0, 8.6691, 7.9448], [2.0433, 10.1139, 9.3897], [2.0433, 7.2242, 9.3897], [6.13, 1.4448, 6.5], [6.13, 4.3345, 6.5], [4.0866, 2.8897, 7.9448], [6.13, 4.3345, 9.3897], [6.13, 1.4448, 9.3897], [6.13, 7.2242, 6.5], [6.13, 10.1139, 6.5], [4.0866, 8.6691, 7.9448], [6.13, 10.1139, 9.3897], [6.13, 7.2242, 9.3897], [10.2166, 1.4448, 6.5], [10.2166, 4.3345, 6.5], [8.1733, 2.8897, 7.9448], [10.2166, 4.3345, 9.3897], [10.2166, 1.4448, 9.3897], [10.2166, 7.2242, 6.5], [10.2166, 10.1139, 6.5], [8.1733, 8.6691, 7.9448], [10.2166, 10.1139, 9.3897], [10.2166, 7.2242, 9.3897], [0.0, 0.0, 7.9448], [0.0, 5.7794, 7.9448], [4.0866, 0.0, 7.9448], [4.0866, 5.7794, 7.9448], [8.1733, 0.0, 7.9448], [8.1733, 5.7794, 7.9448], [-0.0024, -0.0031, 10.8403], [2.0389, 1.4469, 12.3152], [2.0528, 4.2991, 12.4347], [0.0489, 2.9074, 13.7351], [2.0379, 1.4466, 15.1867], [0.006, 5.7833, 10.8507], [2.0445, 7.2654, 12.3472], [2.0343, 10.1111, 12.3153], [-0.0024, 8.7001, 13.949], [2.0337, 10.0784, 15.1162], [2.0238, 7.3232, 15.186], [4.0949, 0.0013, 10.8452], [6.1248, 1.4712, 12.3515], [6.1243, 4.3176, 12.3605], [4.0167, 2.8955, 13.9871], [6.0503, 4.2763, 15.1747], [6.133, 1.4827, 15.1415], [4.0886, 5.7787, 10.8658], [6.1362, 7.2406, 12.344], [6.1278, 10.0832, 12.3387], [4.0778, 8.6898, 13.9713], [6.1253, 10.0806, 15.1363], [6.1196, 7.2757, 15.1464], [8.1662, 0.0015, 10.8477], [10.22, 1.4788, 12.3428], [10.2324, 4.3197, 12.3293], [8.1944, 2.8793, 14.0256], [10.3187, 4.2619, 15.2083], [10.1429, 1.3869, 15.2306], [8.1686, 5.7774, 10.8659], [10.2125, 7.2402, 12.3334], [10.2192, 10.0974, 12.3256], [8.1613, 8.6558, 13.9753], [10.184, 10.0561, 15.1365], [10.2326, 7.2882, 15.145], [-0.1047, 2.5489, 16.3923], [0.0094, 2.8923, 10.8718], [-0.014, 0.0161, 13.7103], [-0.0017, 8.6675, 10.8736], [0.005, 5.8092, 13.704], [4.0818, 2.8927, 10.9014], [4.0788, -0.0025, 13.7016], [4.0887, 8.6697, 10.8828], [4.0803, 5.8026, 13.7289], [8.1735, 2.8912, 10.9166], [8.1756, -0.0082, 13.7003], [8.1713, 8.668, 10.8833], [8.1935, 5.7598, 13.7597], [2.0408, 4.3371, 15.6683]]}}}, {"form": 2, "energy, eV": {"r²SCAN": 0.0, "PBEsol": 0.0, "RPBE": 0.0}, "in r²SCAN": {"parts": [{"part": "Sc adatom", "height over the top": 1.39, "straight beneath": "Al, 2.8 down", "neighbours": {"Al": "1 at 2.76, 4 at 2.83"}}], "its vibrations' entropy over form 1's, in k": -0.4, "its share of these defects at 300 °C": 0.14}}, {"form": 3, "energy, eV": {"r²SCAN": 0.56, "PBEsol": 0.55, "RPBE": 0.48}, "in r²SCAN": {"parts": [{"part": "Sc on Al's site", "site's depth under the top": 0.0}, {"part": "Al adatom", "height over the top": 1.49, "straight beneath": "no atom", "neighbours": {"Al": "1 at 2.59, 1 at 2.78, 1 at 2.86", "Sc": "1 at 2.85, 1 at 3.05"}}], "the parts' distances from each other, from an antisite's lattice site": [3.32], "other atoms far off any site, with that distance": [["Sc", 0.67]]}}, {"form": 4, "energy, eV": {"r²SCAN": 0.75, "PBEsol": 0.75, "RPBE": 0.73}, "in r²SCAN": {"parts": [{"part": "Sc adatom", "height over the top": 1.46, "straight beneath": "Sc, 2.9 down", "neighbours": {"Al": "4 at 2.89", "Sc": "1 at 2.93"}}]}}], "hops, with energies likewise": [{"hop": 1, "from form": 1, "to form": 2, "moves": ["Al goes 2.96 Å, from off the sites to Al's site", "Sc goes 2.65 Å, from Al's site to off the sites"], "saddle, eV": {"r²SCAN": 0.85, "PBEsol": 0.8, "RPBE": 0.75}, "r²SCAN Vineyard prefactor from form 1, THz": 21.0}, {"hop": 2, "from form": 3, "to form": 1, "moves": ["Al goes 3.72 Å"], "saddle, eV": {"r²SCAN": 0.93, "PBEsol": 0.87}, "r²SCAN Vineyard prefactor from form 1, THz": 20.0}, {"hop": 3, "from form": 1, "to form": 1, "moves": ["Al goes 2.7 Å, from Al's site to off the sites", "Al goes 2.7 Å, from off the sites to Al's site"], "saddle, eV": {"r²SCAN": 0.96, "PBEsol": 0.91, "RPBE": 0.87}, "r²SCAN Vineyard prefactor from form 1, THz": 28.0}, {"hop": 4, "from form": 4, "to form": 2, "moves": ["Sc goes 2.89 Å"], "saddle, eV": {"r²SCAN": 1.0, "PBEsol": 0.92, "RPBE": 0.94}, "r²SCAN Vineyard prefactor from form 1, THz": 11.0}, {"hop": 5, "from form": 3, "to form": 3, "moves": ["Al goes 2.83 Å, from Al's site to off the sites", "Al goes 2.83 Å, from off the sites to Al's site"], "saddle, eV": {"r²SCAN": 1.04, "PBEsol": 0.91, "RPBE": 0.91}, "r²SCAN Vineyard prefactor from form 1, THz": 14.0}], "directions": {"along [001]": {"the hops in one period of r²SCAN's route, each in some orientation and sense": [3, 1, 1], "limiting hop": {"r²SCAN": 3, "PBEsol": 3, "RPBE": 3}, "migration barrier, eV": {"r²SCAN": 0.96, "PBEsol": 0.91, "RPBE": 0.87, "spread": "0.09 eV, or 10% of their mean size"}, "each method's limiting saddle over the plain Sc adatom on (110), eV": {"r²SCAN": 0.96, "PBEsol": 0.91, "RPBE": 0.87}, "activation energy, with its formation, eV": {"r²SCAN": 1.79, "PBEsol": 1.74, "RPBE": 1.55, "spread": "0.24 eV, or 14% of their mean size"}, "rates": {"r²SCAN unstable mode, i THz": 2.8, "r²SCAN Vineyard prefactor from form 1, in the fixed cell, THz": 28.0, "prefactor in a method with another limiting hop or lowest form, from r²SCAN's vibrations of those, as used, THz": {"PBEsol": 43.0, "RPBE": 43.0}, "log10 of the passages over one such saddle each way, per second, over the number of defects in the lowest form": {"100 °C": {"r²SCAN": 0.5, "PBEsol": 1.3, "RPBE": 1.9, "spread": 1.4}, "300 °C": {"r²SCAN": 5.0, "PBEsol": 5.6, "RPBE": 6.0, "spread": 1.0}, "400 °C": {"r²SCAN": 6.3, "PBEsol": 6.8, "RPBE": 7.1, "spread": 0.8}}}, "log10 of the defect's own diffusion coefficient at 300 °C, in cm²/s": {"r²SCAN": -10.2, "PBEsol": -9.4, "RPBE": -9.3}, "log10 of δD, in cm³/s": {"100 °C": {"r²SCAN": -32.5, "PBEsol": -31.8, "RPBE": -29.3, "spread": 3.2}, "300 °C": {"r²SCAN": -24.2, "PBEsol": -23.7, "RPBE": -22.1, "spread": 2.1}, "400 °C": {"r²SCAN": -21.9, "PBEsol": -21.5, "RPBE": -20.1, "spread": 1.8}}, "limiting saddle, in r²SCAN": {"moving atoms": [{"element": "Al", "off the straight line": 0.58, "neighbours": {"Al": "1 at 2.68, 1 at 2.69, 1 at 2.78, 1 at 3.26", "Sc": "1 at 2.84, 1 at 2.96"}, "Bader charge": -0.33}, {"element": "Al", "off the straight line": 0.58, "neighbours": {"Al": "1 at 2.68, 1 at 2.69, 1 at 2.78, 1 at 3.26", "Sc": "1 at 2.84, 1 at 2.96"}, "Bader charge": -0.33}], "structure": {"elements, in order": "Al30Sc6Al36Sc13", "positions": [[2.0433, 1.4448, 6.5], [2.0433, 4.3345, 6.5], [0.0, 2.8897, 7.9448], [2.0433, 4.3345, 9.3897], [2.0433, 1.4448, 9.3897], [2.0433, 7.2242, 6.5], [2.0433, 10.1139, 6.5], [0.0, 8.6691, 7.9448], [2.0433, 10.1139, 9.3897], [2.0433, 7.2242, 9.3897], [6.13, 1.4448, 6.5], [6.13, 4.3345, 6.5], [4.0866, 2.8897, 7.9448], [6.13, 4.3345, 9.3897], [6.13, 1.4448, 9.3897], [6.13, 7.2242, 6.5], [6.13, 10.1139, 6.5], [4.0866, 8.6691, 7.9448], [6.13, 10.1139, 9.3897], [6.13, 7.2242, 9.3897], [10.2166, 1.4448, 6.5], [10.2166, 4.3345, 6.5], [8.1733, 2.8897, 7.9448], [10.2166, 4.3345, 9.3897], [10.2166, 1.4448, 9.3897], [10.2166, 7.2242, 6.5], [10.2166, 10.1139, 6.5], [8.1733, 8.6691, 7.9448], [10.2166, 10.1139, 9.3897], [10.2166, 7.2242, 9.3897], [0.0, 0.0, 7.9448], [0.0, 5.7794, 7.9448], [4.0866, 0.0, 7.9448], [4.0866, 5.7794, 7.9448], [8.1733, 0.0, 7.9448], [8.1733, 5.7794, 7.9448], [-0.0141, 0.001, 10.829], [2.0433, 1.4571, 12.2875], [2.0433, 4.3066, 12.4007], [0.0134, 2.9246, 13.797], [3.3823, 1.5094, 15.9801], [0.0045, 5.7827, 10.8586], [2.0433, 7.2653, 12.35], [2.0433, 10.1285, 12.3392], [0.0172, 8.7033, 13.9986], [2.0433, 10.2119, 15.1724], [2.0432, 7.3141, 15.1949], [4.1007, 0.001, 10.8291], [6.1317, 1.4852, 12.3598], [6.1233, 4.3091, 12.3564], [4.0733, 2.9247, 13.7972], [6.0238, 4.2486, 15.1983], [6.0617, 1.4593, 15.2502], [4.0821, 5.7827, 10.8585], [6.1351, 7.2439, 12.3478], [6.1472, 10.093, 12.3304], [4.0695, 8.7032, 13.9989], [6.1552, 10.0764, 15.1289], [6.1153, 7.2796, 15.1458], [8.1733, 0.0021, 10.8584], [10.2148, 1.4852, 12.3597], [10.2232, 4.3091, 12.3565], [8.1733, 2.8831, 14.0797], [10.3228, 4.2486, 15.1984], [10.2848, 1.4593, 15.2502], [8.1733, 5.7719, 10.867], [10.2115, 7.2439, 12.3479], [10.1994, 10.093, 12.3305], [8.1733, 8.6569, 13.9657], [10.1913, 10.0763, 15.1291], [10.2313, 7.2797, 15.146], [0.7043, 1.5095, 15.9801], [0.0043, 2.8913, 10.8645], [-0.0123, 0.0047, 13.6748], [-0.0004, 8.6767, 10.8947], [0.0191, 5.8106, 13.728], [4.0823, 2.8914, 10.8645], [4.0989, 0.0047, 13.6748], [4.087, 8.6767, 10.8948], [4.0676, 5.8106, 13.7279], [8.1733, 2.8864, 10.9195], [8.1733, 0.0027, 13.743], [8.1733, 8.6621, 10.8801], [8.1733, 5.7573, 13.7645], [2.0432, 4.1164, 15.5795]]}}}, "across [001]": {"the hops in one period of r²SCAN's route, each in some orientation and sense": [4, 4], "limiting hop": {"r²SCAN": 4, "PBEsol": 4, "RPBE": 4}, "migration barrier, eV": {"r²SCAN": 1.0, "PBEsol": 0.92, "RPBE": 0.94, "spread": "0.08 eV, or 9% of their mean size"}, "each method's limiting saddle over the plain Sc adatom on (110), eV": {"r²SCAN": 1.0, "PBEsol": 0.92, "RPBE": 0.94}, "activation energy, with its formation, eV": {"r²SCAN": 1.83, "PBEsol": 1.74, "RPBE": 1.62, "spread": "0.21 eV, or 12% of their mean size"}, "rates": {"r²SCAN unstable mode, i THz": 2.2, "r²SCAN Vineyard prefactor from form 1, in the fixed cell, THz": 11.0, "prefactor in a method with another limiting hop or lowest form, from r²SCAN's vibrations of those, as used, THz": {"PBEsol": 16.0, "RPBE": 16.0}, "log10 of the passages over one such saddle each way, per second, over the number of defects in the lowest form": {"100 °C": {"r²SCAN": -0.5, "PBEsol": 0.8, "RPBE": 0.5, "spread": 1.3}, "300 °C": {"r²SCAN": 4.2, "PBEsol": 5.1, "RPBE": 5.0, "spread": 0.9}, "400 °C": {"r²SCAN": 5.5, "PBEsol": 6.3, "RPBE": 6.2, "spread": 0.8}}}, "log10 of the defect's own diffusion coefficient at 300 °C, in cm²/s": {"r²SCAN": -11.2, "PBEsol": -10.2, "RPBE": -10.6}, "log10 of δD, in cm³/s": {"100 °C": {"r²SCAN": -33.8, "PBEsol": -32.7, "RPBE": -31.0, "spread": 2.8}, "300 °C": {"r²SCAN": -25.2, "PBEsol": -24.5, "RPBE": -23.4, "spread": 1.8}, "400 °C": {"r²SCAN": -22.8, "PBEsol": -22.2, "RPBE": -21.3, "spread": 1.5}}, "limiting saddle, in r²SCAN": {"moving atoms": [{"element": "Sc", "off the straight line": 0.02, "neighbours": {"Al": "2 at 2.68, 1 at 3.19, 2 at 3.44", "Sc": "1 at 3.06"}, "Bader charge": 1.08}], "structure": {"elements, in order": "Al30Sc6Al36Sc13", "positions": [[2.0433, 1.4448, 6.5], [2.0433, 4.3345, 6.5], [0.0, 2.8897, 7.9448], [2.0433, 4.3345, 9.3897], [2.0433, 1.4448, 9.3897], [2.0433, 7.2242, 6.5], [2.0433, 10.1139, 6.5], [0.0, 8.6691, 7.9448], [2.0433, 10.1139, 9.3897], [2.0433, 7.2242, 9.3897], [6.13, 1.4448, 6.5], [6.13, 4.3345, 6.5], [4.0866, 2.8897, 7.9448], [6.13, 4.3345, 9.3897], [6.13, 1.4448, 9.3897], [6.13, 7.2242, 6.5], [6.13, 10.1139, 6.5], [4.0866, 8.6691, 7.9448], [6.13, 10.1139, 9.3897], [6.13, 7.2242, 9.3897], [10.2166, 1.4448, 6.5], [10.2166, 4.3345, 6.5], [8.1733, 2.8897, 7.9448], [10.2166, 4.3345, 9.3897], [10.2166, 1.4448, 9.3897], [10.2166, 7.2242, 6.5], [10.2166, 10.1139, 6.5], [8.1733, 8.6691, 7.9448], [10.2166, 10.1139, 9.3897], [10.2166, 7.2242, 9.3897], [0.0, 0.0, 7.9448], [0.0, 5.7794, 7.9448], [4.0866, 0.0, 7.9448], [4.0866, 5.7794, 7.9448], [8.1733, 0.0, 7.9448], [8.1733, 5.7794, 7.9448], [-0.001, -0.0076, 10.8532], [2.0438, 1.4742, 12.3507], [2.026, 4.3075, 12.3338], [-0.0265, 2.8663, 13.9041], [1.8487, 4.2635, 15.2031], [2.0346, 1.4985, 15.1767], [-0.0029, 5.7769, 10.8425], [2.0469, 7.2497, 12.3694], [2.057, 10.1012, 12.3419], [0.02, 8.6492, 14.0138], [2.0611, 10.0347, 15.1611], [2.104, 7.2168, 15.2244], [4.0866, 0.0119, 10.8572], [6.1295, 1.4743, 12.3507], [6.1473, 4.3075, 12.3338], [4.0866, 2.9317, 13.9884], [6.3245, 4.2636, 15.2031], [6.1387, 1.4985, 15.1767], [4.0867, 5.7847, 10.8489], [6.1264, 7.2497, 12.3694], [6.1162, 10.1012, 12.3419], [4.0867, 8.6729, 13.9116], [6.1122, 10.0347, 15.1611], [6.0693, 7.2168, 15.2244], [8.1743, -0.0076, 10.8532], [10.2166, 1.4457, 12.3353], [10.2166, 4.2998, 12.3204], [8.1997, 2.8664, 13.9041], [10.2166, 4.2663, 15.1515], [10.2166, 1.4985, 15.163], [8.1762, 5.7769, 10.8425], [10.2166, 7.2421, 12.3193], [10.2166, 10.0792, 12.3432], [8.1533, 8.6492, 14.0137], [10.2166, 10.056, 15.1411], [10.2166, 7.2554, 15.1301], [0.0004, 2.8794, 10.8796], [0.0041, -0.0187, 13.7253], [0.0078, 8.6667, 10.8993], [-0.0293, 5.7824, 13.6835], [4.0866, 2.8987, 10.9029], [4.0867, 0.0152, 13.7347], [4.0866, 8.6737, 10.8769], [4.0866, 5.7554, 13.7032], [8.1729, 2.8794, 10.8796], [8.1691, -0.0187, 13.7253], [8.1655, 8.6667, 10.8993], [8.2026, 5.7824, 13.6835], [4.0866, 4.7656, 16.5961]]}}}}, "for reference, copper's adatom on (111), calculated alike": {"migration barrier, eV": {"r²SCAN": 0.05, "PBEsol": 0.05, "RPBE": 0.05}, "activation energy, with its formation, eV": {"r²SCAN": 0.94, "PBEsol": 0.99, "RPBE": 0.75}}, "doubts": ["Some of these results are doubtful; see the notes after them."], "notes_on_the_results": {"doubts": ["The search found other magnetic states, lower by up to 0.10 eV in r²SCAN and 0.03 eV in RPBE. Their energies are used, but their structures weren't relaxed again. r²SCAN tends to overstate metals' magnetism."]}, "run_times": ["r²SCAN relaxation of the crystal, and its stresses in each functional, in the DFT code (4 atoms): 18 s on 16 vCPUs (AMD EPYC).", "r²SCAN relaxation of the clean face in the DFT code (14 atoms): 8 s on 16 vCPUs (AMD EPYC).", "r²SCAN relaxation (84 atoms): 17 s on 16 vCPUs (AMD EPYC).", "r²SCAN single point, with a search for lower electronic states, in the DFT code (84 atoms): 181 s on 16 vCPUs (AMD EPYC).", "PBEsol single point, with a search for lower electronic states, in the DFT code (84 atoms): 124 s on 16 vCPUs (AMD EPYC).", "RPBE single point, with a search for lower electronic states, in the DFT code (84 atoms): 103 s on 16 vCPUs (AMD EPYC).", "r²SCAN vibrations in the DFT code, 4 runs (84 to 85 atoms): 19 to 204 s each on one H200.", "search for forms and paths on a learned potential (85 atoms): 376 s on 16 vCPUs (AMD EPYC).", "r²SCAN single points on proposed structures in the DFT code, 3 runs (85 atoms): 95 to 140 s each on 16 vCPUs (AMD EPYC).", "r²SCAN relaxation, 4 runs (85 atoms): 8 to 10 s each on one H200.", "r²SCAN climbing-image elastic band in the DFT code, 5 runs (85 atoms): 18 to 25 s each on one H200.", "r²SCAN single point, with a search for lower electronic states, in the DFT code, 8 runs (85 atoms): 18 to 27 s each on one H200.", "PBEsol single point, with a search for lower electronic states, in the DFT code, 8 runs (85 atoms): 13 to 24 s each on one H200.", "RPBE single point, with a search for lower electronic states, in the DFT code, 8 runs (85 atoms): 13 to 19 s each on one H200.", "PBEsol single point, with a search for lower electronic states, in the DFT code (85 atoms): 15 s on one H100.", "r²SCAN single point, with a search for lower electronic states, in the DFT code (85 atoms): 24 s on one H100.", "RPBE single point, with a search for lower electronic states, in the DFT code (85 atoms): 18 s on one H100."]}